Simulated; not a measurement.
{"formula": "Hf3Zr", "space_group": "P6_3/mmc", "property": "relaxed structure and formation energy", "method": {"name": "r²SCAN", "program": "dft", "known_error": "On alloys and other crystals with few anions or none in our tests, it missed measured formation enthalpies by 0.05 eV per atom and volumes by 1.5% on average. Its competing phases and elements may have used any of our builds. Put on one zero, their energies agreed within 0.13 meV per atom in nine of ten, but about one magnetic run in fifty ended in another state."}, "notes": ["A learned potential took the relaxation's first steps, and DFT finished it. No distortion of lower symmetry was looked for, except any that an order of spins or orbitals brings, so the crystal may be unstable against one.", "The values with spin–orbit coupling rest on a further run, with no atom moved. All the others leave it out.", "The hull is built from a list of measured and predicted phases of these elements, in the same method. Most of those were relaxed by a learned potential and then loosely by DFT, which in a few left the potential's cell as it was.", "In our tests the cohesive energies of 22 transition metals missed by 0.4 eV per atom on average, and a compound carries its elements' errors in proportion.", "The states at the Fermi level are averaged over about 0.1 eV.", "The formation energy is relative to hcp Hf and ω-Zr (lower in r²SCAN than its usual form)."], "structure": {"cell": {"a": 6.419, "c": 5.074}, "sites": [["Hf", "6h", 0.834, 0.668, 0.25], ["Zr", "2c", "1/3", "2/3", 0.25]], "relaxed_in": "r²SCAN", "before_relaxation": {"source": "a calculated one from the Alexandria database", "space_group": "P6_3/mmc", "cell": {"a": 6.418, "c": 5.073}, "sites": [["Hf", "6h", 0.8337, 0.6674, 0.25], ["Zr", "2c", "1/3", "2/3", 0.25]]}}, "values": {"formation_energy_eV_per_atom": 0.006, "energy_above_hull_meV_per_atom": 17, "cohesive_energy_eV_per_atom": 6.19, "band_gap_eV": 0.0, "states_at_fermi_level_per_eV_per_atom": 0.63, "unenhanced_sommerfeld_coefficient_mJ_per_K2_per_mol_of_atoms": 1.49, "density_g_per_cm3": 11.49, "volume_Å3_per_atom": 22.64, "magnetic_order": "none", "formation_energy_with_spin_orbit_eV_per_atom": 0.005, "band_gap_with_spin_orbit_eV": 0.0, "states_at_fermi_level_with_spin_orbit_per_eV_per_atom": 0.66, "dimensions_of_bonding": 3, "is_polar": false, "nearest_neighbours_Å": {"Hf–Hf": 3.14, "Hf–Zr": 3.15}, "neighbours": {"Hf": "8 Hf (4 at 3.14, 2 at 3.20 and 2 at 3.22 Å) and 4 Zr (2 at 3.15 and 2 at 3.21 Å) [anticuboctahedron]", "Zr": "12 Hf (6 at 3.15 and 6 at 3.21 Å) [anticuboctahedron]"}, "lowest_mixture_of_other_formulas": [{"formula": "Hf", "share_of_atoms": 0.625}, {"formula": "HfZr2", "space_group": "P6/mmm", "share_of_atoms": 0.375, "formation_energy_eV_per_atom": -0.03, "structure_is_from": "OQMD"}], "energy_above_that_mixture_meV_per_atom": 17}, "notes_on_the_results": {"notes": ["Another structure of this formula, one from Alexandria in space group Imm2, lies 1 meV per atom above the crystal, which counts as a tie, and has nearly the same volume.", "No lower state came from starting with parallel or opposed spins."]}, "run_times": {"relaxation_and_ground_state": ["The learned potential PET-MAD, first guess at the structure, which DFT may not use (8 atoms): 10 s on 4 vCPUs (Intel Xeon).", "r²SCAN single point, 8 runs (8 atoms): from 12 s (252 k-points, light settings) to 31 s (252 k-points, spin-polarised, light settings) on 4 vCPUs (Intel Xeon), summing to 2.6 min.", "r²SCAN single point, 3 runs (16 atoms, spin-polarised, light settings): from 13 s to 40 s (both of those: 144 k-points) on 16 vCPUs, summing to 84 s.", "r²SCAN relaxation (8 atoms, 288 k-points, 4 steps): 25 s on 4 vCPUs (Intel Xeon).", "r²SCAN single point with band energies (8 atoms, 288 k-points, bands at 116 k-points): 37 s on 4 vCPUs (Intel Xeon).", "r²SCAN single point with density of states (8 atoms, 150 k-points, 1,200-point k-mesh for the density of states): 23 s on 4 vCPUs (Intel Xeon).", "r²SCAN+SOC single point with density of states (8 atoms, 150 k-points, 1,200-point k-mesh for the density of states): 31 s on 16 vCPUs (Intel Xeon).", "Together these used 47 vCPU-minutes."]}}